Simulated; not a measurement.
{"material": "SrPdIn4", "space_group": "Cmcm (63)", "method": "Plane-wave PAW DFT in our DFT code, on a perfect, fully ordered crystal, which may really be disordered, or stable only at another pressure or temperature. The main method, r²SCAN, relaxed it at 0 K within its space group, and searched its primitive cell for a lower electronic or magnetic state. Its Fermi surface is in r²SCAN, PBEsol, LAK (the meta-GGA of Lebeda, Aschebrock and Kümmel), HSE06 and r²SCAN with spin–orbit coupling, all from that structure and any moments, with no further search. Spin–orbit coupling is left out unless it's named. The interpolated bands were cut into sheets at a row of energies, for a thermal mean at 295 K, and Chambers's formula was summed over the electrons' semiclassical orbits on them, without magnetic breakdown. Except in any section on phonons, the scattering isn't calculated. Every state is assumed to have either the same mean free path λ or the same relaxation time, whose size then cancels from the weak-field Hall coefficient. In r²SCAN, PBEsol, LAK, HSE06 and r²SCAN with spin–orbit coupling the sheets are the program's coarser ones, since the run with the usual ones failed. The Hall tensors for assumed scattering in r²SCAN, PBEsol, LAK, HSE06 and r²SCAN with spin–orbit coupling, at 295 K, and any bands' parts of them, come instead from further runs, in which our own code summed the weak-field limit of Chambers's formula over the sheets' triangles, with no orbits. Those sheets were cut at the usual accuracy, though in PBEsol and LAK without the program's optional refinement.", "definitions": "The Hall tensor R is that of E = (R B) × J, and is negative for electrons. Its mean is a third of its trace. The Hall density is 1/|eR|, from that mean, and counts the carriers only for a single round pocket. ρλ is the resistivity times an equal path, and its mean is that of the mean conductivity. The Hall mobility is the size of the mean R over the mean resistivity, so in an anisotropic metal it mixes directions. It's left out where the anisotropy is extreme, or puts it above the mobility for every choice of axes. The ballistic conductance is per area of the named plane. x lies along a, y in the plane of a and b, and z at right angles to both.", "tests": "Our tests, as shares of a Hall tensor's largest component (or of 0.5e-10 m³/C, if that is more), for assumed scattering: in the main method, finer meshes and sheets moved about 4,000 metals' tensors at 0 K by a median 0.3%, about one in 100 by over 10%, and the worst by 56%. Our own sum over the triangles stands in for the orbits where the usual sheets failed, where ρλ differs over tenfold between directions, or where the tensors at 0 and 295 K lie very far apart. In PBEsol, VASP with BoltzTraP2 repeated 131 cells of up to 8 atoms within a median 2.5% for equal paths and 5% for equal times, though a tenth were over about 20% off, and the worst 73%. The finer settings moved the mean transverse magnetoresistance at 100 T nm by a median 0.3% of itself and up to 20%, where it's over 0.001%. HSE06's k-mesh is twice as coarse as the others', and neither it nor the phonons' meshes were tested.", "lab_check": "Our Hall coefficients missed their lab check, which was fixed beforehand for equal paths. In 15 nonmagnetic compounds at room temperature, two of them silicides and none an aluminide, the main method's differed from the measured ones by a median 59%, with one sign wrong, and 5 of 14 elements' signs were wrong too. For equal times the compounds' differed by 57%, with no sign wrong. With the phonons' own scattering they differed by 39%, with no sign wrong, in the 14 that gave a value. Most of the measurements are of films or were read off figures, and three doubtful ones were left out. Other studies of three of our worst misses, which we looked for only afterwards, differ from those used by up to tenfold and lie nearer to ours, so these figures may overstate our errors up to twofold.", "series": ["Crystals in Cmcm with 2+2+4 In, 2 Sr and 2 X in the primitive cell: Hall coefficients"], "doubts": ["Some of these results are doubtful; see the notes after them."], "with_the_phonons'_scattering": "Its phonons weren't calculated, so its stability is unchecked too.", "Hall_coefficient_at_295_K_for_assumed_scattering_1e-10_m3_C": {"r²SCAN": {"equal_mean_free_paths": {"field along a": 0.735, "field along b": 1.06, "field along c": 1.71, "mean": 1.17}, "equal_relaxation_times": {"field along a": -0.06, "field along b": 0.189, "field along c": 2.12, "mean": 0.751}}, "PBEsol": {"equal_mean_free_paths": {"field along a": -0.562, "field along b": 1.26, "field along c": 2.41, "mean": 1.04}, "equal_relaxation_times": {"field along a": 0.289, "field along b": 0.44, "field along c": 3.09, "mean": 1.27}}, "LAK": {"equal_mean_free_paths": {"field along a": 1.22, "field along b": 1.03, "field along c": 1.75, "mean": 1.33}, "equal_relaxation_times": {"field along a": -0.397, "field along b": -0.143, "field along c": 1.27, "mean": 0.242}}, "HSE06": {"equal_mean_free_paths": {"field along a": 0.755, "field along b": 0.944, "field along c": 1.95, "mean": 1.22}, "equal_relaxation_times": {"field along a": -0.406, "field along b": -0.036, "field along c": 1.94, "mean": 0.498}}, "r²SCAN with spin–orbit coupling": {"equal_mean_free_paths": {"field along a": 0.905, "field along b": 0.761, "field along c": 1.53, "mean": 1.07}, "equal_relaxation_times": {"field along a": -0.409, "field along b": 0.095, "field along c": 1.76, "mean": 0.481}}}, "its_mean_for_equal_paths": {"sign": "All 5 methods with a value have it positive, though they share that assumption.", "range_across_methods_1e-10_m3_C": 0.29, "as_percent_of_their_mean_size": 25.0}, "from_that_mean": {"r²SCAN": {"sign": "as of holes", "Hall_density_1e22_per_cm3": 5.35, "Hall_density_per_atom": 1.32, "Hall_mobility_for_each_nm_of_path_cm2_V_s": 0.687}, "PBEsol": {"sign": "as of holes", "Hall_density_1e22_per_cm3": 6.01, "Hall_density_per_atom": 1.49, "Hall_mobility_for_each_nm_of_path_cm2_V_s": 0.625}, "LAK": {"sign": "as of holes", "Hall_density_1e22_per_cm3": 4.68, "Hall_density_per_atom": 1.16, "Hall_mobility_for_each_nm_of_path_cm2_V_s": 0.783}, "HSE06": {"sign": "as of holes", "Hall_density_1e22_per_cm3": 5.13, "Hall_density_per_atom": 1.27, "Hall_mobility_for_each_nm_of_path_cm2_V_s": 0.716}, "r²SCAN with spin–orbit coupling": {"sign": "as of holes", "Hall_density_1e22_per_cm3": 5.85, "Hall_density_per_atom": 1.45, "Hall_mobility_for_each_nm_of_path_cm2_V_s": 0.614}}, "by_band_in_r²SCAN_for_equal_paths": {"about": "The bands near the Fermi level, upwards in energy, but for those with next to no part. Two that a screw axis sticks together on a face of the zone count as one.", "bands": [{"percent_of_the_conductivity": 8.6, "part_of_the_mean_Hall_coefficient_1e-10_m3_C": 2.41}, {"percent_of_the_conductivity": 47.3, "part_of_the_mean_Hall_coefficient_1e-10_m3_C": 0.729}, {"percent_of_the_conductivity": 44.1, "part_of_the_mean_Hall_coefficient_1e-10_m3_C": -1.97}]}, "magnetoresistance": {"about": "The rise of the resistivity in a field, in % and to no finer than 0.001, for equal paths. It depends only on the field times the path. A mean is over fields and currents along x, y and z. These values have no lab check.", "transverse_mean": {"r²SCAN": {"100 T nm": 3.8, "1000 T nm": 72.0}, "PBEsol": {"100 T nm": 4.1, "1000 T nm": 73.0}, "LAK": {"100 T nm": 3.7, "1000 T nm": 72.0}, "HSE06": {"100 T nm": 3.8, "1000 T nm": 72.0}, "r²SCAN with spin–orbit coupling": {"100 T nm": 4.4, "1000 T nm": 87.0}}, "longitudinal_mean": {"r²SCAN": {"100 T nm": 1.5, "1000 T nm": 22.0}, "PBEsol": {"100 T nm": 1.8, "1000 T nm": 24.0}, "LAK": {"100 T nm": 1.4, "1000 T nm": 21.0}, "HSE06": {"100 T nm": 1.5, "1000 T nm": 22.0}, "r²SCAN with spin–orbit coupling": {"100 T nm": 1.4, "1000 T nm": 20.0}}, "in_r²SCAN_at_100_T_nm": {"field along x": {"current along x": 1.0, "current along y": 3.5, "current along z": 2.7}, "field along y": {"current along x": 2.5, "current along y": 1.7, "current along z": 5.0}, "field along z": {"current along x": 2.7, "current along y": 6.4, "current along z": 1.9}}}, "Fermi_surface": {"r²SCAN": {"rho_lambda_1e-16_ohm_m2": {"along a": 12.9, "along b": 22.0, "along c": 18.6, "mean": 17.0}, "mean_speed_1e5_m_s": 8.7, "ballistic_conductance_1e15_S_m2": {"(001)": 0.415, "(100)": 0.524, "(010)": 0.37, "(110)": 0.518, "(101)": 0.493, "(011)": 0.42, "(111)": 0.489}}, "PBEsol": {"rho_lambda_1e-16_ohm_m2": {"along a": 12.8, "along b": 21.4, "along c": 18.0, "mean": 16.6}, "mean_speed_1e5_m_s": 8.15, "ballistic_conductance_1e15_S_m2": {"(001)": 0.429, "(100)": 0.533, "(010)": 0.379, "(110)": 0.527, "(101)": 0.501, "(011)": 0.432, "(111)": 0.498}}, "LAK": {"rho_lambda_1e-16_ohm_m2": {"along a": 12.7, "along b": 23.5, "along c": 18.2, "mean": 17.0}, "mean_speed_1e5_m_s": 8.91, "ballistic_conductance_1e15_S_m2": {"(001)": 0.416, "(100)": 0.527, "(010)": 0.355, "(110)": 0.52, "(101)": 0.5, "(011)": 0.418, "(111)": 0.495}}, "HSE06": {"rho_lambda_1e-16_ohm_m2": {"along a": 12.8, "along b": 22.3, "along c": 18.6, "mean": 17.0}, "mean_speed_1e5_m_s": 9.6, "ballistic_conductance_1e15_S_m2": {"(001)": 0.415, "(100)": 0.525, "(010)": 0.367, "(110)": 0.519, "(101)": 0.494, "(011)": 0.419, "(111)": 0.49}}, "r²SCAN with spin–orbit coupling": {"rho_lambda_1e-16_ohm_m2": {"along a": 13.1, "along b": 22.3, "along c": 19.4, "mean": 17.4}, "mean_speed_1e5_m_s": 8.53, "ballistic_conductance_1e15_S_m2": {"(001)": 0.399, "(100)": 0.516, "(010)": 0.363, "(110)": 0.51, "(101)": 0.483, "(011)": 0.406, "(111)": 0.48}}}, "at_0_K": {"Hall_coefficient_1e-10_m3_C": {"r²SCAN": {"equal_mean_free_paths": {"field along a": 1.77, "field along b": 1.83, "field along c": 1.72, "mean": 1.77}, "equal_relaxation_times": {"field along a": 0.125, "field along b": 0.301, "field along c": 1.92, "mean": 0.783}}}, "largest_change_of_a_component_with_finer_meshes_and_sheets_in_r²SCAN": {"equal_mean_free_paths": {"1e-10_m3_C": 0.032, "percent_of_the_largest_component": 1.8}, "equal_relaxation_times": {"1e-10_m3_C": 0.022, "percent_of_the_largest_component": 1.2}}}, "copper_calculated_likewise": {"Hall_coefficient_at_295_K_1e-10_m3_C": {"with_the_phonons'_scattering": {"r²SCAN": -0.399, "PBEsol": -0.389, "RPBE": -0.477}, "equal_mean_free_paths": {"r²SCAN": -0.357, "PBEsol": -0.358, "LAK": -0.35, "HSE06": -0.375}, "equal_relaxation_times": {"r²SCAN": -0.452, "PBEsol": -0.453, "LAK": -0.444, "HSE06": -0.472}}, "transverse_magnetoresistance_at_100_T_nm_percent": {"r²SCAN": 0.027, "PBEsol": 0.027, "LAK": 0.027, "HSE06": 0.028}}, "structure_in_r²SCAN": {"conventional_cell": {"lengths_A": [4.5791, 17.1916, 7.5317], "angles_deg": [90.0, 90.0, 90.0]}, "primitive_vectors_A": [[2.2896, -8.5958, 0.0], [2.2896, 8.5958, 0.0], [0.0, 0.0, 7.5317]], "fractional_sites": [["Sr", 0.6235, 0.3765, 0.25], ["Sr", 0.3765, 0.6235, 0.75], ["Pd", 0.2748, 0.7252, 0.25], ["Pd", 0.7252, 0.2748, 0.75], ["In", 0.0, 0.0, 0.0], ["In", 0.0, 0.0, 0.5], ["In", 0.4304, 0.5696, 0.25], ["In", 0.5696, 0.4304, 0.75], ["In", 0.8149, 0.1851, 0.0513], ["In", 0.1851, 0.8149, 0.5513], ["In", 0.8149, 0.1851, 0.4487], ["In", 0.1851, 0.8149, 0.9487]]}, "notes_on_the_results": {"doubts": ["In HSE06 the program warned of a possible lower state, with a gap or unpaired spins, though true metals can get that warning too. None was searched for.", "For a field along at least one axis, the Hall coefficient's sign depends on the scattering.", "In r²SCAN its bands' parts of the mean Hall coefficient for equal paths nearly cancel, so unequal scattering could change even its sign."]}, "run_times": ["r²SCAN relaxation of the crystal, with a search for lower electronic states, in our DFT code (12 atoms): 399 s on 32 vCPUs (Intel Xeon).", "r²SCAN Fermi sheets at 295 K, with their orbits in a magnetic field, in our DFT code, in which at least one calculation stopped for want of memory: 48 s on 16 vCPUs (AMD EPYC 9R45).", "r²SCAN Fermi sheets at 295 K, with their orbits in a magnetic field, in our DFT code (12 atoms): 51 s on 16 vCPUs (AMD EPYC).", "r²SCAN Fermi sheets at 0 K, with their orbits in a magnetic field, in our DFT code, 2 runs (12 atoms): 185 to 228 s each on 16 vCPUs (Intel Xeon).", "PBEsol Fermi sheets at 295 K, with their orbits in a magnetic field, in our DFT code, in which at least one calculation stopped for want of memory: 149 s on 16 vCPUs (Intel Xeon).", "PBEsol Fermi sheets at 295 K, with their orbits in a magnetic field, in our DFT code (12 atoms): 166 s on 16 vCPUs (Intel Xeon).", "LAK Fermi sheets at 295 K, with their orbits in a magnetic field, in our DFT code, in which at least one calculation stopped for want of memory: 139 s on 16 vCPUs (AMD EPYC 9755).", "LAK Fermi sheets at 295 K, with their orbits in a magnetic field, in our DFT code (12 atoms): 54 s on 16 vCPUs (AMD EPYC).", "HSE06 Fermi sheets at 295 K, with their orbits in a magnetic field, in our DFT code, in which at least one calculation stopped for want of memory: 437 s on 16 vCPUs (Intel Xeon).", "HSE06 Fermi sheets at 295 K, with their orbits in a magnetic field, in our DFT code (12 atoms): 112 s on 16 vCPUs (Intel Xeon).", "r²SCAN with spin–orbit coupling Fermi sheets at 295 K, with their orbits in a magnetic field, in our DFT code, in which at least one calculation stopped for want of memory: 617 s on 16 vCPUs (Intel Xeon).", "r²SCAN with spin–orbit coupling Fermi sheets at 295 K, with their orbits in a magnetic field, in our DFT code (12 atoms): 308 s on 16 vCPUs (AMD EPYC 9755).", "r²SCAN Fermi sheets at 295 K, for the sum over their triangles, in our DFT code (12 atoms): 463 s on 16 vCPUs (AMD EPYC 9755).", "PBEsol Fermi sheets at 295 K, for the sum over their triangles, in our DFT code (12 atoms): 37 s on 16 vCPUs (AMD EPYC).", "LAK Fermi sheets at 295 K, for the sum over their triangles, in our DFT code (12 atoms): 94 s on 16 vCPUs (Intel Xeon).", "HSE06 Fermi sheets at 295 K, for the sum over their triangles, in our DFT code, 2 runs (12 atoms): 186 to 866 s each on 16 vCPUs (AMD EPYC).", "r²SCAN with spin–orbit coupling Fermi sheets at 295 K, for the sum over their triangles, in our DFT code (12 atoms): 169 s on 16 vCPUs (AMD EPYC).", "r²SCAN with spin–orbit coupling Fermi sheets at 295 K, for the sum over their triangles, in our DFT code, in which at least one calculation stopped for want of memory (12 atoms): 311 s on 16 vCPUs (AMD EPYC).", "r²SCAN with spin–orbit coupling Fermi sheets at 295 K, for the sum over their triangles, in our DFT code (12 atoms): 1,446 s on 32 vCPUs (AMD EPYC)."]}